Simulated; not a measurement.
{"formula": "LiTlPaTe3", "space_group": "P2_1/m", "property": "relaxed structure and formation energy", "method": {"name": "r²SCAN+rVV10", "program": "dft", "known_error": "On compounds of Pa to Cm in our tests, with or without rVV10, it missed over 50 measured formation enthalpies by 0.07 to 0.08 eV per atom and 147 volumes by 2.2% on average. Its competing phases and elements may have used any of our builds. Put on one zero, their energies agreed within 0.13 meV per atom in nine of ten, but about one magnetic run in fifty ended in another state."}, "notes": ["The values with spin–orbit coupling rest on a further run, with no atom moved and the spins started along c. All the others leave it out. With Pa to Cm we haven't tested the coupling's effect on the formation energy against measurement, and it can differ much between functionals and between programs.", "The hull is built from a list of measured and predicted phases of these elements, in the same method. Most of those were relaxed by a learned potential and then loosely by DFT, which in a few left the potential's cell as it was.", "In our tests the cohesive energies of Th to Cm missed by up to 1 eV per atom.", "Without spin–orbit coupling, which lowers free atoms of Tl, Pb, Bi and Po, the cohesive energy is too high.", "A label such as Te1 counts that element's sites, in the structure's order.", "The formation energy is relative to bcc Li, hcp Tl, tetragonal Pa and trigonal Te.", "Our list of phases has no other structure of this formula, so none was compared.", "Few compounds of Pa have been made, so a missing competing phase is likelier than usual.", "A partly filled 5f shell has several states in r²SCAN, and a calculation can end in one that is up to 0.1 eV per atom above the lowest, with another gap and another ranking of the magnetic orders.", "The moments on protactinium are the spins alone, without the orbital moment, which opposes the spin and is usually as large or larger. The real moments on protactinium, and their order, may be quite different, or they may vanish.", "Protactinium has no stable isotope, so this crystal is radioactive.", "Its gap is called direct or indirect in the zone of the magnetic cell, which is twice as large as the crystal's primitive cell and folds its bands.", "With moments on an open 5f shell, the gap in r²SCAN+rVV10 was typically one to two thirds of HSE06's in our tests, both without spin–orbit coupling, which may narrow them.", "With spin–orbit coupling a gap in r²SCAN+rVV10 is usually too narrow, so it needn't be nearer the real one than the gap without.", "r²SCAN+rVV10 can choose the wrong magnetic order, or give one to a crystal that really has none."], "caution": "Some of these results are doubtful; see the notes after them.", "values": {"formation_energy_eV_per_atom": -0.89, "energy_above_hull_meV_per_atom": 30, "cohesive_energy_eV_per_atom": 3.95, "band_gap_eV": 0.69, "gap_is_direct": true, "least_direct_gap_eV": 0.69, "density_g_per_cm3": 6.76, "volume_Å3_per_atom": 33.79, "magnetic_order": "antiferromagnetic", "kind_of_order_is_decided_in_this_method": true, "net_moment_μB_per_formula_unit": 0.0, "formation_energy_with_spin_orbit_eV_per_atom": -0.863, "band_gap_with_spin_orbit_eV": 0.5, "dimensions_of_bonding": 3, "is_polar": false, "nearest_neighbours_Å": {"Li–Te": 2.76, "Pa–Te": 3.01, "Tl–Te": 3.51}, "neighbours": {"Li": "4 Te (2 at 2.76, 1 at 2.78 and 1 at 2.80 Å) [LiTe₄ tetrahedron, angles 106 to 114°]", "Tl": "7 Te at 3.51 to 3.61 Å", "Pa": "6 Te at 3.01 to 3.16 Å [PaTe₆ octahedron, angles 86 to 94°]", "Te1": "1 Li at 2.78 Å, 2 Pa at 3.08 Å and 3 Tl (1 at 3.58 and 2 at 3.61 Å)", "Te2": "3 Pa (2 at 3.13 and 1 at 3.16 Å) and 2 Tl at 3.52 Å", "Te3": "3 Li (2 at 2.76 and 1 at 2.80 Å), 1 Pa at 3.01 Å and 2 Tl at 3.51 Å"}, "shortest_distances_of_other_pairs_Å": {"Li–Li": 3.04, "Li–Pa": 3.69, "Li–Tl": 3.76}, "lowest_mixture_of_other_formulas": [{"formula": "Tl2Pa2Te5", "space_group": "Cmce", "share_of_atoms": 0.75, "formation_energy_eV_per_atom": -0.834, "structure_is_from": "OQMD"}, {"formula": "Li2Te", "space_group": "Fm-3m", "share_of_atoms": 0.25, "formation_energy_eV_per_atom": -1.178, "structure_is_from": "the Materials Project"}], "energy_above_that_mixture_meV_per_atom": 30}, "structure": {"cell": {"a": 9.382, "b": 4.5, "c": 9.895, "beta": 103.91}, "sites": [["Li", "2e", 0.0805, 0.25, 0.0902], ["Tl", "2e", 0.1916, 0.25, 0.7492], ["Pa", "2e", 0.6771, 0.25, 0.6607], ["Te", "2e", 0.1122, 0.25, 0.3771], ["Te", "2e", 0.5538, 0.25, 0.3341], ["Te", "2e", 0.778, 0.25, 0.9732]], "relaxed_in": "r²SCAN+rVV10", "before_relaxation": {"source": "a calculated one from the Alexandria database", "space_group": "P2_1/m", "cell": {"a": 9.629, "b": 4.434, "c": 10.043, "beta": 105.99}, "sites": [["Li", "2e", 0.0788, 0.25, 0.0937], ["Tl", "2e", 0.1937, 0.25, 0.7482], ["Pa", "2e", 0.6736, 0.25, 0.6561], ["Te", "2e", 0.1169, 0.25, 0.378], ["Te", "2e", 0.5497, 0.25, 0.3344], ["Te", "2e", 0.7795, 0.25, 0.9678]]}}, "notes_on_the_results": {"notes": ["DFT reaches this structure both by itself and after a learned potential has taken the relaxation's first steps. No distortion of lower symmetry was looked for, except any that an order of spins or orbitals brings, so the crystal may be unstable against one.", "Through its 4 Te, Li shares edges with 2 Li, 3 Tl and 2 Pa, and corners with 2 Li (Li–Te–Li 109°), 3 Tl and 1 Pa. Through its 7 Te, Tl shares faces with 2 Tl, edges with 3 Li, 2 Tl and 4 Pa, and corners with 3 Li and 6 Pa. Through its 6 Te, Pa shares edges with 2 Li, 4 Tl and 4 Pa, and corners with 1 Li and 6 Tl.", "Spin–orbit coupling changes the gap by at most a third, and on average narrows the direct gaps by under a third of the least one, so the bands are taken not to be inverted by it. Its band edges weren't searched for again with spin–orbit coupling, so its gap with that may be too wide."]}, "run_times": {"relaxation_and_ground_state": ["The learned potential PET-MAD, first guess at the structure, which DFT may not use (12 atoms): 10 s on 4 vCPUs (AMD EPYC).", "r²SCAN+rVV10 single point, 2 runs (12 atoms, spin-polarised): 3.4 min (24 k-points) and 4.0 min (30 k-points) on 4 vCPUs (Intel Xeon).", "r²SCAN+rVV10 relaxation, 5 runs (spin-polarised): from 36 s (12 atoms, 36 k-points, 5 steps) to 3.0 min (24 atoms, 24 k-points, 8 steps) on 16 vCPUs (Intel Xeon), summing to 6.8 min.", "r²SCAN+rVV10 single point, 12 runs (light settings): from 19 s (12 atoms, 120 k-points) to 71 s (24 atoms, 60 k-points, spin-polarised) on 16 vCPUs (Intel Xeon), summing to 7.2 min.", "r²SCAN+rVV10 single point with band energies, 3 runs (24 atoms, spin-polarised): from 71 s (3×3×3 k-mesh, bands at 14 k-points) to 3.7 min (48 k-points, bands at 106 k-points) on 16 vCPUs (Intel Xeon), summing to 7.3 min.", "r²SCAN+rVV10+SOC single point with band energies (24 atoms, 3×3×3 k-mesh, bands at 14 k-points): 4.5 min on 16 vCPUs (Intel Xeon).", "Together these used 7.4 vCPU-hours."]}}